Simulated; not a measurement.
{"formula": "Na2AgCuCl5", "space_group": "Cmc2_1", "property": "electric field gradients and quadrupole couplings", "method": {"name": "r²SCAN+U (U = 3 eV on Cu)", "program": "dft", "known_error": "In our tests on 74 crystals, none a known magnet or with a U, 83 quadrupole couplings lay typically 10% from the measured ones, but small ones can be far off, and in four salts with nearly degenerate d orbitals Fe's Mössbauer splittings were mostly 1.6 to 3 times too large."}, "notes": ["The gradients are for atoms at rest. Vzz is the tensor's principal value of largest size. A coupling is the size of eQVzz/h, for the isotope's tabulated quadrupole moment Q (Stone, IAEA, INDC(NDS)-0833, 2021). A site's number counts its element's sites in the structure's order.", "The gradients are those of the magnetic state, whose order, uneven filling of the orbitals or slight distortion can give a site a gradient or an asymmetry that the structure's symmetry forbids. Where it makes a site's atoms differ, the largest is given. An NQR line leaves out the hyperfine field of that order, which would split it.", "The remaining notes are on the crystal's structure and ground state.", "r²SCAN+U can choose the wrong magnetic order, or give one to a crystal that really has none."], "caution": "The crystal's structure or ground state is in some doubt; see the notes after the results.", "values": {"sites": {"Na1": {"Vzz_1e21_V_per_m2": 0.94, "asymmetry": 0.13, "isotope": "23Na", "quadrupole_coupling_size_MHz": 2.37, "highest_NQR_line_MHz": 1.19}, "Na2": {"Vzz_1e21_V_per_m2": 0.46, "asymmetry": 0.46, "isotope": "23Na", "quadrupole_coupling_size_MHz": 1.16, "highest_NQR_line_MHz": 0.601}, "Ag": {"Vzz_1e21_V_per_m2": -3.75, "asymmetry": 0.56}, "Cu": {"Vzz_1e21_V_per_m2": -9.36, "asymmetry": 0.7, "Vzz_axis": "at 56° to its shortest bond (to Cl)", "isotope": "63Cu", "quadrupole_coupling_size_MHz": 49.8, "highest_NQR_line_MHz": 26.8}, "Cl1": {"Vzz_1e21_V_per_m2": -8.71, "asymmetry": 0.54, "isotope": "35Cl", "quadrupole_coupling_size_MHz": 17.2, "highest_NQR_line_MHz": 9.01}, "Cl2": {"Vzz_1e21_V_per_m2": -9.12, "asymmetry": 0.52, "isotope": "35Cl", "quadrupole_coupling_size_MHz": 18.0, "highest_NQR_line_MHz": 9.41}, "Cl3": {"Vzz_1e21_V_per_m2": 3.04, "asymmetry": 0.68, "isotope": "35Cl", "quadrupole_coupling_size_MHz": 6.01, "highest_NQR_line_MHz": 3.23}, "Cl4": {"Vzz_1e21_V_per_m2": 1.41, "asymmetry": 0.72, "isotope": "35Cl", "quadrupole_coupling_size_MHz": 2.79, "highest_NQR_line_MHz": 1.51}, "Cl5": {"Vzz_1e21_V_per_m2": 8.14, "asymmetry": 0.29, "isotope": "35Cl", "quadrupole_coupling_size_MHz": 16.1, "highest_NQR_line_MHz": 8.14}}}, "structure": {"cell": {"a": 3.847, "b": 17.951, "c": 12.105}, "sites": [["Na", "4a", 0, 0.0776, 0], ["Na", "4a", 0, 0.1255, 0.3057], ["Ag", "4a", 0, 0.2165, 0.5857], ["Cu", "4a", 0, 0.4247, 0.2284], ["Cl", "4a", 0, 0.0488, 0.6324], ["Cl", "4a", 0, 0.2916, 0.9435], ["Cl", "4a", 0, 0.2998, 0.2357], ["Cl", "4a", 0, 0.3658, 0.6341], ["Cl", "4a", 0, 0.5017, 0.3747]], "relaxed_in": "r²SCAN+U (U = 3 eV on Cu)", "starting_structure": "a calculated one from the Alexandria database"}, "ground_state": {"method": "r²SCAN+U", "program": "dft", "energy_above_hull_meV_per_atom": 77, "magnetic_order": "ferromagnetic", "kind_of_order_is_decided_in_this_method": false}, "notes_on_the_results": {"notes": ["By Löwdin's projections, Cu's d orbitals hold 9.60 electrons, and dxy + dx²−y² − (dxz + dyz)/2 − dz² is −0.31, with z along the axis of Vzz. These counts move charge from anions to cations, so they compare only between sites with like neighbours, and to about 0.03 electron. A positive imbalance makes Vzz more positive, but uneven p orbitals, which aren't counted, often outweigh it.", "At Na1, Na2, Ag, Cl1, Cl2, Cl3, Cl4 and Cl5, a coarser mesh of k-points may change the gradient by up to a quarter, or by 0.04 × 10²¹ V/m² where it is small.", "The remaining notes are on the crystal's structure and ground state.", "Started from a learned potential's guess instead, DFT relaxes the crystal into another form, with space group Cmc2_1 and 22.03 Å³ per atom, which is 29 meV per atom lower, and which the energy above the hull doesn't count.", "The magnetic order is undecided, since the lowest states are too close to rank with confidence.", "The electrons with a U may settle in several states, and this is the lowest that a search found in this cell.", "The crystal comes out as a metal with its U, which suits insulators: a U favours moments, and an order of charges or orbitals that would open a gap can be missed."]}, "run_times": {"this_property": ["r²SCAN+U single point with electric field gradients, 2 runs (18 atoms, spin-polarised): 5.3 min (240 k-points) and 5.5 min (540 k-points) on 16 vCPUs.", "r²SCAN+U single point (18 atoms, 240 k-points, spin-polarised): 6.4 min on 16 vCPUs (Intel Xeon).", "Together these used 4.6 vCPU-hours."]}}